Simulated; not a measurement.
{"formula": "FeSe2", "space_group": "Pnnm", "property": "the elastic constants, and the bulk, shear and Young's moduli", "method": {"name": "small strains, starting from the crystal as relaxed in r²SCAN", "program": "our DFT code", "run_in": "r²SCAN", "as_run": ["Our DFT code strained the relaxed crystal, in r²SCAN."], "in_general": "The cell is strained slightly along each independent direction, its atoms are relaxed, and the elastic constants are read from the stresses, in the ground state's own method and magnetic order. The moduli are Hill's means for a dense polycrystal at 0 K. They say how a perfect crystal gives at first, and nothing of when it yields or breaks. Our DFT code, VASP or ABINIT gives the forces and stresses, and our own scripts fit the constants to them. Outside our DFT code they also relax the atoms, and they correct VASP's stress for its cutoff."}, "notes": ["Our DFT code strained the relaxed crystal, in r²SCAN."], "structure": {"cell": {"a": 4.783, "b": 5.759, "c": 3.583}, "sites": [["Fe", "2a", 0, 0, 0], ["Se", "4g", 0.2133, 0.3697, 0]], "relaxed_in": "r²SCAN", "starting_structure": "a measured one from the Crystallography Open Database"}, "values": {"bulk_modulus_in_GPa": 125, "shear_modulus_in_GPa": 102, "Young's_modulus_in_GPa": 240}, "notes_on_the_results": {"notes": ["Elastic constants in GPa (atoms relaxed under strains of about 1%, x along a and y in the plane of a and b): C₁₁ = 248, C₁₂ = 41.9, C₁₃ = 81.3, C₂₂ = 310, C₂₃ = 38.0, C₃₃ = 246, C₄₄ = 78.8, C₅₅ = 110, C₆₆ = 117.", "A polycrystal, by Hill's mean: bulk modulus 125 GPa, shear modulus 102 GPa, Young's modulus 240 GPa, Poisson's ratio 0.18."]}, "run_times": {"this_calculation": ["Our DFT code, r²SCAN relaxation in a fixed cell for the elastic constants, 6 runs (6 atoms, 480 k-points, 3 steps): 8 to 36 s each on 16 vCPUs (AMD EPYC), summing to 80 s."]}}